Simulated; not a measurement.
{"step": "In–O + HF → In–F + H–O", "site": "one of the stack's own In–O bonds", "place": "3.3 Å into the amorphous InGaZnO₄ from interface 2, amorphous InGaZnO₄ over amorphous Al₂O₃", "stack": "amorphous Al₂O₃ on amorphous InGaZnO₄", "series": ["the reactions of one bond (at In22–O77, one of the stack's own In–O bonds) in a stack of amorphous Al₂O₃ on amorphous InGaZnO₄, by the reagent"], "model": "The clean cell has 270 atoms and is 11.0 × 11.0 Å in the plane. It repeats 14 Å of amorphous InGaZnO₄ and 11 Å of amorphous Al₂O₃, with no vacuum. The periodic stack has 14 Å of amorphous InGaZnO₄ and 11 Å of amorphous Al₂O₃, with two abrupt interfaces and no hydrogen. Both glasses were melted and quenched together, with walls to keep their cations from mixing, on the learned potential NEP89, and then annealed on the learned potential PET-MAD, while a restraint kept the layers from polarising along the normal. This one was chosen from 8 that r²SCAN relaxed, by their energies, gaps, built-in fields and odd coordinations. r²SCAN aged it by keeping whichever of 630 local disturbances lowered it, and relaxed its atoms and its period at a fixed area. The disorder of so small a cell leaves a built-in field of about 0.4 V/nm in the amorphous InGaZnO₄, in r²SCAN. It is one model of many possible local structures.", "method": "Plane-wave PAW DFT in our DFT code, with waves that fade out about a cutoff of 510 eV and end at 561, the one k-point (¼, ¼, ¼) and 0.01 eV of Gaussian smearing. A model of springs sketched routes for this step, with its possible partners and the sides from which they meet. PET-MAD and another learned potential followed those, and proposed 2 routes. The meta-GGA r²SCAN took a single point at each one's top, and relaxed the ends of each, with all atoms free in a fixed lattice. It ran a climbing-image nudged elastic band of five inner images on 2 of them, and the one with about the lowest top is given, with a preference for the named bonds and for low ends. The screened hybrid HSE06 then relaxed that route's ends and band again. The values in the double range-separated hybrid HISS are single points on HSE06's structures. The values in r²SCAN+rVV10 and the GGA RPBE are single points on r²SCAN's structures. The periodic images of each stage's fitted dipole are removed by this study's own model of layered dielectrics. Every functional's start, top and end were solved with a search for lower electronic states. This is one step at one site of one model, and another mechanism can be lower. The energies have no vibrations, tunnelling or temperature.", "known_errors": "Against 10 measured activation energies of H₂'s reaction with dangling bonds and of the H's loss, with zero-point terms, HSE06 was 0.35 eV off on average (16% of their size). That missed our marks, but beat predicting no change between like cases. The others' mean misses were: HISS 0.36 eV (17%), r²SCAN 0.39 eV (18%). At the Si and Ge of a channel, its barriers counted from H₂ in the gas were on average 0.33 eV too low (21%), and its energies to free an H atom 0.48 eV too high (18%). Some of the measured barriers count from H₂ dissolved in the oxide, which could move that first error by 0.1 eV (6%) either way. Those are all in Si, SiGe, SiC or SiO₂, and no other material's, passivant's or step's energy was checked. In 162 cases drawn at random, a wider search from another seed found a top over 0.1 eV lower in r²SCAN for 11, by up to 1.05 eV (65% of its barrier). In 124 cases, VASP's r²SCAN barrier on the same structures differed by 0.01 eV on average (0.9%).", "notes": ["In HSE06 and r²SCAN the start reacted as it relaxed, so it was relaxed again with In22–F271 and O77–H272 held apart, at about a learned potential's distance. It is no minimum, and energies that count from it depend on that distance.", "In HSE06 and r²SCAN the start lies under 0.03 eV below the top, and so is hardly a minimum.", "In HSE06 the top still has the end's bonds unstretched. They change between other images, where a top of their own wasn't climbed, and could be higher.", "In HSE06 the path passes a well of at least 0.32 eV, so it is more than one step, and only one of its tops was climbed.", "In HSE06 the path dips at least 0.32 eV under its start on that side of the top, so the barrier from that dip is higher.", "In r²SCAN the path passes a well of at least 0.31 eV, so it is more than one step, and only one of its tops was climbed.", "In r²SCAN the path dips at least 0.31 eV under its start on that side of the top, so the barrier from that dip is higher.", "The two paths differ in whether In22–O77, Zn46–O92 and In24–O110 change, so some of the functionals' spread may come from that.", "In HISS the top's final energy lies 0.09 eV under an end's, which stands for it."], "conventions": "The reaction energy is the end's less the start's. Each is this route's own local minimum, with the reactants or the products side by side, and their lowest form can lie well under it. Atoms keep their numbers in the clean stack, but for added ones and the site's own H, which follow those, and z runs across the layers. Each near atom is given in one periodic image, so a bond may cross the cell's edge. An IAO charge is an atom's charge in our DFT code's intrinsic atomic orbitals.", "bonds_in_HSE06": {"broken": ["In22–O77", "In24–O248", "Zn46–O92", "F271–H272"], "formed": ["In22–F271", "In24–O231", "O77–H272"]}, "barrier_eV": {"HSE06": 0.02, "HISS": 0.0, "r²SCAN": 0.0, "r²SCAN+rVV10": 0.01, "RPBE": 0.15}, "reverse_barrier_eV": {"HSE06": 0.75, "HISS": 0.84, "r²SCAN": 0.74, "r²SCAN+rVV10": 0.75, "RPBE": 0.81}, "reaction_energy_eV": {"HSE06": -0.73, "HISS": -0.84, "r²SCAN": -0.74, "r²SCAN+rVV10": -0.75, "RPBE": -0.66}, "eV over the neutral site alone and HF in the gas": {"start": {"HSE06": 0.19, "HISS": 0.13, "r²SCAN": -0.11, "r²SCAN+rVV10": -0.32, "RPBE": 0.64}, "top": {"HSE06": 0.21, "HISS": 0.13, "r²SCAN": -0.11, "r²SCAN+rVV10": -0.32, "RPBE": 0.78}, "end": {"HSE06": -0.54, "HISS": -0.71, "r²SCAN": -0.85, "r²SCAN+rVV10": -1.07, "RPBE": -0.02}}, "agreement_of_the_functionals": {"spread_of_the_barrier": "0.15 eV, where HSE06's barrier is 0.02 eV", "all_give_the_reaction_energy_one_sign": true}, "paths": {"HSE06": {"distance_along_it_angstrom": [0.0, 1.31, 2.51, 3.89, 4.98, 5.96, 7.04], "uncorrected_energy_eV": [0.0, -0.32, -0.25, 0.02, -0.36, -0.6, -0.73], "lengths_angstrom": {"In22–O77": [2.37, 2.78, 2.92, 3.18, 2.64, 2.65, 2.68], "In22–F271": [3.03, 2.55, 2.39, 2.24, 2.27, 2.3, 2.29], "In24–O231": [3.18, 2.37, 2.27, 2.26, 2.28, 2.28, 2.26], "In24–O248": [2.36, 3.11, 3.28, 3.3, 3.35, 3.39, 3.46], "Zn46–O92": [2.17, 2.23, 2.25, 2.21, 2.33, 2.68, 2.94], "O77–H272": [1.41, 1.0, 0.99, 0.96, 0.97, 1.0, 1.0], "F271–H272": [1.02, 1.47, 1.45, 2.03, 3.07, 3.42, 3.45]}}, "r²SCAN": {"distance_along_it_angstrom": [0.0, 1.33, 2.32, 3.79, 4.78, 5.88, 6.86], "uncorrected_energy_eV": [0.0, -0.31, -0.29, 0.0, -0.37, -0.69, -0.74], "lengths_angstrom": {"In22–O77": [2.36, 2.77, 2.85, 3.16, 2.65, 2.53, 2.52], "In22–F271": [3.03, 2.48, 2.43, 2.25, 2.27, 2.33, 2.33], "In24–O110": [3.29, 2.76, 2.55, 2.53, 2.5, 2.46, 2.46], "In24–O231": [3.15, 2.35, 2.28, 2.27, 2.29, 2.31, 2.31], "In24–O248": [2.36, 3.08, 3.24, 3.26, 3.29, 3.36, 3.43], "O77–H272": [1.41, 1.0, 1.0, 0.96, 0.97, 1.02, 1.02], "F271–H272": [1.03, 1.48, 1.46, 2.02, 2.98, 3.45, 3.48]}}}, "hydrogen's_vibrations_in_r²SCAN": {"moving_atoms_with_all_others_held": ["H272"], "harmonic_modes_per_cm": {"start": [920, 1350, 1908], "top": ["308i", 956, 3669], "end": [1029, 1229, 2615]}, "zero_point_energy_to_add_eV": {"barrier": {"H": 0.028, "D": 0.02}, "reverse_barrier": {"H": -0.015, "D": -0.011}, "reaction_energy": {"H": 0.043, "D": 0.031}}}, "rates": {"about": "Estimates as (kT/h) exp(−barrier/kT), with any zero-point term above, and with no entropy or tunnelling. They are for atoms that already lie as at that end, so the supply of a reactant isn't in them. A barrier under 0.15 eV has none, nor has a path with no top between its ends, or an end that is held or that lies over a dip. The isotope ratio is from the harmonic partition functions of the modes above. An error of 0.1 eV is a factor of 18 at 125 °C, and of 6 at 400 °C.", "reverse at 125 °C": {"log10_per_second": {"HSE06": 3.6, "HISS": 2.5, "r²SCAN": 3.7, "r²SCAN+rVV10": 3.6, "RPBE": 2.9}, "spread_in_decades": 1.2, "rate_over_that_with_D_for_every_moving_H": 1.2}, "reverse at 400 °C": {"log10_per_second": {"HSE06": 7.6, "HISS": 7.0, "r²SCAN": 7.7, "r²SCAN+rVV10": 7.6, "RPBE": 7.2}, "spread_in_decades": 0.7, "rate_over_that_with_D_for_every_moving_H": 1.2}}, "electrons_in_HSE06": {"gap of amorphous InGaZnO₄, eV": 2.62, "start": {"iao_charges": {"F271": -0.44, "H272": 0.41, "In22": 1.22, "O77": -0.84}}, "top": {"iao_charges": {"F271": -0.56, "H272": 0.37, "In22": 1.24, "O77": -0.73}}, "end": {"iao_charges": {"F271": -0.56, "H272": 0.38, "In22": 1.25, "O77": -0.75}}}, "ends_in_HSE06": {"start": [{"atom": "F271", "bonds_angstrom": {"H272": 1.015, "In34": 2.311}, "bond_angles_degrees": [128.0]}, {"atom": "H272", "bonds_angstrom": {"F271": 1.015}}, {"atom": "In22", "bonds_angstrom": {"O231": 2.07, "O203": 2.095, "O131": 2.147, "O64": 2.155, "O77": 2.37, "O65": 2.414}}, {"atom": "O77", "bonds_angstrom": {"Ga15": 1.855, "In28": 2.244, "In22": 2.37}, "bond_angles_degrees": [100.5, 102.4, 153.3]}], "end": [{"atom": "F271", "bonds_angstrom": {"In34": 2.177, "In22": 2.29}, "bond_angles_degrees": [102.9]}, {"atom": "H272", "bonds_angstrom": {"O77": 1.001}}, {"atom": "In22", "bonds_angstrom": {"O203": 2.07, "O231": 2.126, "O131": 2.13, "O64": 2.205, "F271": 2.29, "O65": 2.357}}, {"atom": "O77", "bonds_angstrom": {"H272": 1.001, "Ga15": 1.902, "In28": 2.24}, "bond_angles_degrees": [95.6, 107.6, 119.8]}]}, "near_atoms_in_HSE06_angstrom": {"start": {"H272": [-0.39, -1.53, 0.27], "O77": [0.42, -0.39, 0.1], "F271": [-1.03, -2.31, 0.2], "O131": [-1.17, 2.31, 1.42], "In22": [-1.04, 0.22, 1.87], "Zn46": [-1.42, 0.43, -1.76], "Ga15": [1.98, 0.44, 0.66], "In28": [1.16, -1.76, -1.51], "O114": [-0.67, -1.28, -2.31], "O65": [-2.47, 0.5, -0.06], "O128": [0.74, 2.9, -0.79], "Zn45": [0.54, 3.1, 1.11], "O100": [1.75, 1.64, 2.03], "Ga19": [-2.51, 2.34, 0.15], "O203": [0.39, -0.68, 3.1], "O63": [3.09, -1.07, 1.04], "O88": [2.96, 1.12, -0.73], "O76": [1.45, -3.28, 0.01], "O92": [-0.81, 2.17, -2.9], "O231": [-2.46, -1.24, 2.28], "Zn51": [2.66, 3.08, -0.8], "In34": [-2.25, -3.31, 1.89], "O64": [-1.67, 1.27, 3.64], "O67": [-0.44, -3.81, 2.66], "O135": [-2.63, -3.59, -1.86], "O256": [-3.97, -3.03, 0.66], "Zn48": [0.12, -4.98, 0.42], "O121": [-1.91, -5.2, 0.39], "In24": [-4.42, -2.41, 4.49], "O248": [4.42, -3.04, 5.19]}, "top, those over 0.1 Å from the start": {"H272": [0.0, 0.0, 0.0], "O77": [0.9, -0.07, -0.32], "F271": [-0.85, -1.7, 0.72], "O131": [-0.98, 1.72, 1.1], "In22": [-1.04, -0.03, 2.2], "Zn46": [-1.56, 0.35, -1.9], "Ga15": [2.3, 0.56, 0.74], "In28": [1.13, -1.84, -1.45], "O114": [-0.71, -1.35, -2.22], "O65": [-2.82, 0.41, -0.31], "Zn45": [0.5, 2.91, 1.14], "O100": [1.86, 1.63, 2.13], "Ga19": [-2.49, 2.17, 0.12], "O203": [0.51, -0.66, 3.35], "O88": [3.28, 1.19, -0.66], "O231": [-2.62, -1.3, 2.52], "In34": [-2.07, -3.3, 1.7], "O64": [-1.59, 1.33, 3.74], "Zn48": [0.2, -5.13, 0.42], "In24": [-3.73, -2.17, 4.28], "O248": [4.29, -3.23, 5.23]}, "end, those over 0.1 Å from the start": {"H272": [0.58, 1.0, -0.68], "O77": [0.67, 0.12, -0.22], "F271": [-0.96, -1.86, 0.48], "O131": [-1.08, 2.08, 1.24], "In22": [-1.11, 0.02, 1.79], "Zn46": [-1.88, -0.07, -1.59], "Ga15": [2.26, 0.55, 0.72], "In28": [1.07, -1.74, -1.41], "O114": [-0.74, -1.38, -2.28], "O65": [-2.68, 0.4, 0.07], "O128": [0.82, 2.74, -0.85], "O100": [1.86, 1.67, 2.09], "O88": [3.21, 1.19, -0.69], "O92": [-0.8, 2.3, -2.98], "O231": [-2.6, -1.34, 2.45], "In34": [-2.15, -3.31, 1.59], "O67": [-0.36, -3.91, 2.45], "In24": [-3.7, -2.18, 4.23], "O248": [4.14, -3.13, 5.29]}}, "other_routes_in_r²SCAN": ["Its top lies 0.25 eV over the given one's, and in it O135–H272 also breaks and F271–H272 doesn't change as named."], "run_times": ["r²SCAN relaxation in our DFT code (270 atoms): 71 s on 16 vCPUs (AMD EPYC).", "r²SCAN single point with a search for lower states in our DFT code, 4 runs (270 to 272 atoms): 135 to 231 s each on 16 vCPUs (AMD EPYC, Intel Xeon).", "sketches of the reaction's routes from a model of springs: 5 s on 2 vCPUs (AMD EPYC).", "searches for saddles and their ends with a learned potential, and not DFT (272 atoms): 45 s on one shared H100.", "r²SCAN single point in our DFT code, 2 runs (272 atoms): 55 to 65 s each on 16 vCPUs (AMD EPYC, Intel Xeon).", "r²SCAN relaxation of a reaction's end in our DFT code, 7 runs (272 atoms): 76 to 202 s each on 16 vCPUs (AMD EPYC, Intel Xeon).", "search of the reaction's routes with the learned potential PET-MAD (272 atoms): 1,251 s on 16 vCPUs (AMD EPYC).", "r²SCAN elastic band in our DFT code, 2 runs (272 atoms): 1,109 to 1,168 s each on 16 vCPUs (AMD EPYC, Intel Xeon).", "HSE06 relaxation in our DFT code (270 atoms): 19 s on one H200.", "HSE06 single point with a search for lower states in our DFT code, 4 runs (270 to 272 atoms): 35 to 43 s each on one H200.", "HSE06 relaxation of a reaction's end in our DFT code, 3 runs (272 atoms): 16 to 24 s each on one H200.", "HSE06 elastic band in our DFT code (272 atoms): 87 s on one H200.", "HISS single point with a search for lower states in our DFT code, 3 runs (272 atoms): 66 to 84 s each on one H200.", "HISS single point with a search for lower states in our DFT code (270 atoms): 63 s on one H100.", "RPBE single point with a search for lower states in our DFT code, 4 runs (270 to 272 atoms): 80 to 139 s each on 16 vCPUs (AMD EPYC, Intel Xeon).", "r²SCAN+rVV10 single point with a search for lower states in our DFT code, 4 runs (270 to 272 atoms): 106 to 175 s each on 16 vCPUs (AMD EPYC).", "r²SCAN displacements of hydrogen in our DFT code, 3 runs (272 atoms): 149 to 194 s each on 16 vCPUs (AMD EPYC, Intel Xeon)."]}